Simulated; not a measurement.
{"material": "amorphous SiO₂/largely crystalline HfO₂ with an oxide layer of 50% Ce and 50% Cs, at 3.6×10¹⁴ cations/cm²", "family": "thinner and thicker dipole layers between amorphous silica and largely crystalline hafnia", "design": {"dopant": "Ce", "codopant": "Cs", "share": 50, "cations": 4}, "added_cations_1e14_per_cm2": {"Ce": 1.81, "Cs": 1.81}, "method": "Learned potentials made this structure. NEP89 quenched the two films, and PET-MAD relaxed them, and then, with every mass set to 25 u, melted the middle of the stack at 5000 K, held it at 3200 K for 4.5 ps, cooled it to 1400 K in 9 ps and then to 100 K, and relaxed it. r²SCAN at 500 eV (PAW, Γ point, dipole correction) then relaxed it for up to 12 steps, towards 0.12 eV/Å. Atoms tagged 0 stayed where the potentials put them, and those tagged 2 moved as one body. The undoped stacks' and crystalline oxides' values were calculated beforehand in the DFT code, with the same PAW files. A threshold shift is the vacuum step of a blank, which is the same stack with a layer of HfO₂, less this stack's. The blank's layer has as many cations as this one. What HSE06 adds to the blank is taken from a blank with eight. No cell was tested for whether bonds still join the silica to the hafnia.", "check_against_measurements": "At this dose the method failed its check. With La, Al and Y, mean shifts from the blank were 0.165 V off, where predicting no shift gives 0.166, though the three came out in the measured order. From the stack with no layer, which wasn't the check's zero, they were 0.05 V off. The measured values were interpolated or scaled from other doses, and the other elements and quantities are unchecked at this one. No measured shift was compared for Ce. No measured shift was compared for Cs.", "limits": "There is no silicon channel, gate metal or fixed charge, and the layer was put at the interface by hand. The potentials have no explicit long-range electrostatics. PET-MAD's energies favour large dipoles more than r²SCAN's do, so it probably exaggerates differences between layers. The slab's free faces can set its gap. The melt's height is fixed by an assumed volume for each oxide, which the added thickness mostly repeats.", "note": "This is one small glass. Its step scatters from glass to glass by 0.6 to 1.2 V, depending on the layer, so only the mean of many is a prediction. A state's shares are as the DFT code divides it among the atoms, and another division would give other shares.", "zero_of_the_shifts": "The blank only adds HfO₂ to HfO₂, which should shift nothing, yet its vacuum step lies 0.21 ± 0.05 V from that of the stack with no layer, for an unknown cause. So the zero of these shifts is unsure by about that much, and those from the blank were mostly more negative than the measured ones.", "threshold_shift_of_all_cells_V": {"mean": -0.886, "standard_error": 0.075, "cells": 119, "mean_from_the_stack_with_no_layer": -0.658}, "r2SCAN": {"vacuum_step_hafnia_less_silica_eV": -1.276, "slab_gap_eV": 1.913, "highest_filled_state_shares": {"O": 0.91, "Si": 0.01, "Hf": 0.03, "Cs": 0.0, "Ce": 0.06}, "lowest_empty_state_shares": {"O": 0.03, "Si": 0.0, "Hf": 0.0, "Cs": 0.0, "Ce": 0.97}, "threshold_shift_V": -0.267, "largest_force_left_eV_per_angstrom": 0.088, "dopants": {"Ce": {"effective_coordination_number": 4.85, "oxygen_bond_angstrom": 2.183, "share_of_its_oxygens_on_Si": 0.27, "share_of_its_oxygens_on_Hf": 0.73}, "Cs": {"effective_coordination_number": 7.97, "oxygen_bond_angstrom": 3.038, "share_of_its_oxygens_on_Si": 0.62, "share_of_its_oxygens_on_Hf": 0.75}}, "Si_O_Si_bridges": 41, "oxygens_on_one_Si": 14, "O_O_bonds": 0}, "structure_from_the_learned_potentials": {"cell_angstrom": [10.5, 10.5, 28.0], "elements": "O Si Si Si O O O Si O O O O O O O Si O O Si Si O O Si O O Si O O Si O Si O Si O Si O O O Si O O O O O Si Si O O O Si O O O O Si O O Si O O O O O Si O Si O Si Si Si O O O O O Hf O Hf O O Hf Hf Hf Hf Hf O O O Hf O O O O Hf O Hf O O O O O O O O O O O O O Hf O Hf Hf O Hf Hf O O O O Hf Hf O O O Hf O O Hf O Hf Hf Hf O O O Hf O O O O Hf O O Cs O Ce O O O Ce Cs O", "tags": "111010100110101011000100100011101000011111101111011010101000010100111010111121111111212121222221221212221222122122211111211122211122221122122121111111111", "positions_angstrom": [[4.123, 6.135, 12.932], [6.394, 9.81, 10.237], [4.86, 4.92, 12.204], [6.634, 8.382, 7.41], [8.974, 2.435, 14.328], [3.826, 2.789, 8.724], [6.983, 7.071, 13.343], [9.465, 2.589, 8.177], [0.504, 2.255, 7.714], [0.021, 5.355, 10.584], [10.312, 7.894, 10.879], [0.215, 10.23, 7.671], [4.836, 9.708, 10.602], [9.564, 5.928, 5.99], [6.99, 0.823, 10.213], [0.152, 10.073, 6.036], [2.043, 2.717, 10.731], [7.294, 3.503, 10.725], [8.408, 1.641, 5.741], [4.251, 2.934, 7.185], [5.741, 6.997, 7.411], [6.558, 9.47, 13.965], [5.97, 5.375, 7.332], [7.142, 5.053, 6.269], [6.861, 1.76, 12.64], [5.689, 0.572, 6.003], [8.088, 7.968, 6.866], [10.138, 7.206, 8.3], [0.566, 1.932, 10.704], [3.842, 4.447, 11.001], [7.089, 5.054, 10.21], [8.391, 1.663, 7.375], [3.606, 3.019, 10.298], [6.766, 9.087, 8.852], [2.854, 0.858, 6.048], [1.548, 0.157, 5.376], [4.211, 0.313, 5.333], [1.009, 8.924, 13.356], [9.824, 6.69, 9.865], [7.436, 4.756, 14.64], [6.034, 5.675, 11.284], [9.115, 5.748, 12.86], [2.416, 8.24, 11.234], [4.683, 4.481, 6.886], [0.059, 5.324, 12.237], [7.485, 8.583, 12.953], [5.369, 3.816, 13.267], [9.761, 2.48, 9.82], [3.076, 2.492, 6.123], [10.449, 2.479, 13.591], [3.858, 8.834, 13.804], [6.43, 4.784, 8.768], [8.248, 6.184, 9.974], [9.149, 4.119, 7.781], [8.08, 6.074, 14.042], [2.651, 0.53, 7.658], [7.053, 8.877, 11.435], [9.586, 7.378, 6.767], [9.504, 0.503, 5.342], [8.792, 3.213, 5.342], [6.974, 1.133, 5.152], [4.879, 2.168, 10.902], [6.045, 9.573, 6.497], [6.516, 2.103, 11.108], [5.433, 1.809, 7.039], [8.686, 4.574, 6.287], [0.067, 1.571, 12.199], [6.984, 9.996, 15.425], [1.038, 7.965, 12.028], [1.196, 0.878, 8.292], [0.74, 10.088, 15.647], [10.424, 8.464, 5.87], [6.862, 5.691, 18.007], [1.222, 7.387, 15.443], [8.293, 8.024, 19.118], [10.076, 8.646, 14.967], [10.144, 1.425, 21.033], [3.038, 3.878, 18.644], [4.911, 8.129, 19.184], [3.076, 8.34, 17.058], [8.476, 1.46, 16.835], [10.32, 3.715, 18.732], [10.198, 9.465, 18.734], [8.427, 6.791, 17.449], [6.644, 5.204, 22.421], [1.414, 2.611, 19.272], [4.895, 9.156, 22.786], [4.917, 3.123, 19.106], [4.895, 7.788, 21.315], [3.371, 5.555, 17.656], [3.139, 3.954, 20.836], [6.643, 6.672, 21.027], [10.147, 3.953, 20.838], [10.143, 5.202, 22.424], [3.141, 1.424, 21.03], [1.599, 1.386, 16.491], [4.89, 3.907, 22.786], [1.396, 9.153, 22.787], [0.37, 3.916, 12.922], [10.142, 6.672, 21.031], [8.43, 2.929, 19.187], [1.395, 3.906, 22.798], [1.392, 1.095, 22.848], [8.393, 1.099, 22.847], [1.083, 0.633, 9.877], [8.39, 6.351, 22.845], [6.65, 3.951, 20.838], [4.894, 1.097, 22.84], [1.066, 2.083, 14.658], [4.894, 2.538, 21.315], [6.651, 9.201, 20.832], [6.376, 9.405, 18.73], [1.393, 7.787, 21.313], [1.392, 6.349, 22.845], [8.394, 7.79, 21.313], [3.212, 9.498, 18.68], [7.221, 3.024, 16.836], [1.374, 0.04, 18.288], [10.215, 2.294, 17.171], [9.71, 5.371, 17.654], [10.143, 10.45, 22.419], [2.497, 9.062, 15.219], [1.365, 8.122, 19.209], [2.656, 2.96, 16.964], [3.145, 6.673, 21.031], [6.646, 10.453, 22.417], [10.146, 9.202, 20.831], [8.439, 0.14, 18.357], [6.702, 3.845, 18.606], [1.32, 5.076, 18.989], [1.393, 2.54, 21.322], [8.395, 2.542, 21.32], [3.142, 10.449, 22.417], [8.398, 3.907, 22.797], [4.86, 0.13, 18.634], [1.11, 6.45, 12.665], [3.142, 5.202, 22.422], [6.647, 1.424, 21.028], [3.175, 0.276, 16.005], [4.895, 6.349, 22.848], [8.397, 9.156, 22.788], [6.963, 2.834, 14.295], [3.143, 9.201, 20.83], [8.648, 6.951, 15.34], [5.054, 6.372, 15.668], [6.535, 9.05, 16.689], [1.544, 6.617, 17.481], [9.01, 8.75, 13.27], [9.989, 8.215, 17.201], [6.611, 1.085, 15.497], [4.366, 8.045, 11.964], [3.533, 1.305, 13.267], [8.614, 10.161, 15.621]]}, "structure_after_r2SCAN": {"cell_angstrom": [10.5, 10.5, 28.0], "elements": "O Si Si Si O O O Si O O O O O O O Si O O Si Si O O Si O O Si O O Si O Si O Si O Si O O O Si O O O O O Si Si O O O Si O O O O Si O O Si O O O O O Si O Si O Si Si Si O O O O O Hf O Hf O O Hf Hf Hf Hf Hf O O O Hf O O O O Hf O Hf O O O O O O O O O O O O O Hf O Hf Hf O Hf Hf O O O O Hf Hf O O O Hf O O Hf O Hf Hf Hf O O O Hf O O O O Hf O O Cs O Ce O O O Ce Cs O", "tags": "111010100110101011000100100011101000011111101111011010101000010100111010111121111111212121222221221212221222122122211111211122211122221122122121111111111", "positions_angstrom": [[4.001, 6.515, 12.641], [6.225, 10.018, 10.052], [4.767, 5.244, 12.045], [6.634, 8.382, 7.41], [8.877, 2.755, 14.302], [3.826, 2.789, 8.724], [6.883, 7.373, 13.191], [9.465, 2.589, 8.177], [0.504, 2.255, 7.714], [0.04, 5.531, 10.545], [10.098, 8.075, 10.788], [0.215, 10.23, 7.671], [4.632, 9.946, 10.173], [9.564, 5.928, 5.99], [6.87, 1.01, 10.152], [0.152, 10.073, 6.036], [2.007, 2.849, 10.72], [7.271, 3.639, 10.79], [8.408, 1.641, 5.741], [4.251, 2.934, 7.185], [5.741, 6.997, 7.411], [6.384, 9.764, 13.902], [5.97, 5.375, 7.332], [7.142, 5.053, 6.269], [6.754, 1.973, 12.678], [5.689, 0.572, 6.003], [8.088, 7.968, 6.866], [10.138, 7.206, 8.3], [0.543, 2.048, 10.697], [3.798, 4.626, 10.866], [7.066, 5.151, 10.188], [8.391, 1.663, 7.375], [3.565, 3.142, 10.276], [6.766, 9.087, 8.852], [2.854, 0.858, 6.048], [1.548, 0.157, 5.376], [4.211, 0.313, 5.333], [0.821, 9.322, 13.086], [9.756, 6.793, 9.828], [7.416, 5.124, 14.496], [6.009, 5.874, 11.167], [9.043, 6.074, 12.676], [2.179, 8.533, 10.962], [4.683, 4.481, 6.886], [0.022, 5.614, 12.185], [7.28, 8.914, 12.842], [5.281, 4.21, 13.194], [9.722, 2.534, 9.812], [3.076, 2.492, 6.123], [10.364, 2.797, 13.566], [3.68, 9.366, 13.588], [6.43, 4.784, 8.768], [8.214, 6.255, 9.894], [9.149, 4.119, 7.781], [8.03, 6.433, 13.86], [2.651, 0.53, 7.658], [6.662, 9.169, 11.39], [9.586, 7.378, 6.767], [9.504, 0.503, 5.342], [8.792, 3.213, 5.342], [6.974, 1.133, 5.152], [4.799, 2.328, 10.989], [6.045, 9.573, 6.497], [6.442, 2.256, 11.131], [5.433, 1.809, 7.039], [8.686, 4.574, 6.287], [0.016, 1.846, 12.215], [6.928, 10.347, 15.287], [0.859, 8.269, 11.853], [1.196, 0.878, 8.292], [0.711, 10.554, 15.402], [10.424, 8.464, 5.87], [6.741, 6.164, 17.733], [1.142, 7.88, 15.201], [8.221, 8.483, 18.879], [9.98, 9.124, 14.702], [10.03, 1.938, 20.759], [2.94, 4.317, 18.36], [4.805, 8.645, 18.908], [3.019, 8.623, 16.842], [8.366, 1.922, 16.593], [10.177, 4.228, 18.482], [10.061, 9.883, 18.489], [8.283, 7.299, 17.178], [6.53, 5.717, 22.147], [1.292, 3.072, 18.952], [4.781, 9.669, 22.512], [4.814, 3.604, 18.855], [4.781, 8.301, 21.041], [3.228, 5.925, 17.299], [3.026, 4.466, 20.561], [6.53, 7.185, 20.753], [10.033, 4.466, 20.564], [10.029, 5.715, 22.15], [3.028, 1.937, 20.756], [1.466, 1.825, 16.504], [4.777, 4.42, 22.512], [1.282, 9.666, 22.513], [0.29, 4.24, 12.935], [10.029, 7.185, 20.757], [8.292, 3.42, 18.91], [1.282, 4.419, 22.524], [1.279, 1.608, 22.574], [8.28, 1.612, 22.573], [1.062, 0.726, 9.894], [8.276, 6.864, 22.571], [6.537, 4.464, 20.564], [4.781, 1.61, 22.566], [0.992, 2.486, 14.641], [4.78, 3.051, 21.04], [6.537, 9.714, 20.558], [6.318, 9.895, 18.504], [1.279, 8.3, 21.038], [1.279, 6.862, 22.571], [8.28, 8.302, 21.039], [3.179, 10.011, 18.289], [7.053, 3.46, 16.548], [1.184, 0.497, 18.155], [10.094, 2.776, 16.969], [9.567, 5.869, 17.43], [10.03, 10.962, 22.144], [2.41, 9.483, 15.098], [1.212, 8.555, 18.932], [2.737, 3.271, 16.713], [3.032, 7.186, 20.757], [6.532, 10.966, 22.143], [10.032, 9.715, 20.557], [8.315, 0.6, 18.113], [6.575, 4.327, 18.329], [1.225, 5.519, 18.734], [1.279, 3.053, 21.048], [8.282, 3.055, 21.046], [3.029, 10.962, 22.143], [8.285, 4.42, 22.522], [4.855, 0.636, 18.374], [1.028, 6.794, 12.584], [3.029, 5.715, 22.148], [6.534, 1.937, 20.753], [3.064, 0.534, 16.304], [4.782, 6.862, 22.574], [8.283, 9.669, 22.514], [6.844, 3.234, 14.23], [3.029, 9.714, 20.556], [8.632, 7.363, 15.089], [4.92, 6.792, 15.384], [6.601, 9.31, 16.522], [1.41, 7.06, 17.25], [8.807, 9.187, 13.054], [9.871, 8.678, 16.912], [6.477, 1.407, 15.426], [4.098, 8.481, 11.727], [3.552, 1.886, 13.545], [8.551, 10.604, 15.397]]}, "run_times": ["melt and quench of 2 cells with the learned potential PET-MAD, 64 runs (153 atoms): 3,071 to 5,132 s each on 4 vCPUs (AMD EPYC, Intel Xeon).", "r²SCAN relaxation, 125 runs (153 atoms): 310 to 4,930 s each on 16 vCPUs (AMD EPYC, Intel Xeon).", "HSE06 single point, 4 runs (153 atoms): 398 to 984 s each on 16 vCPUs (AMD EPYC, Intel Xeon).", "r²SCAN relaxation, with no result as it passed its time limit: 21,604 s on 16 vCPUs (AMD EPYC)."]}